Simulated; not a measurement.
{"formula": "NbCrAl", "space_group": "Amm2", "property": "band gap", "method": {"name": "HSE06, without phonons or spin–orbit coupling", "program": "dft", "known_error": "In our tests HSE06 closed several narrow gaps, of up to 0.3 eV, and an optical one of 0.75 eV. A zero can also be false where the real crystal has a lower symmetry."}, "notes": ["The remaining notes are on the crystal's structure and ground state.", "r²SCAN puts the magnetic metals Cr, Fe and Co too low in energy beside many of their compounds, so one that has been made can seem unstable, most of all where that element is among its competing phases.", "r²SCAN can give a metal moments that are too large, or that the real one lacks, and can choose the wrong order.", "r²SCAN's large moments on Cr made several metals' volumes over 5% too large in our tests."], "caution": "Some of these results are doubtful; see the notes after them.", "structure": {"cell": {"a": 8.344, "b": 5.044, "c": 8.675}, "sites": [["Nb", "4c", 0.1847, 0, 0], ["Nb", "4c", 0.3037, 0, 0.3326], ["Cr", "2a", 0, 0, 0.5025], ["Cr", "2b", 0.5, 0, 0.8346], ["Cr", "4d", 0, 0.2304, 0.2556], ["Al", "4c", 0.2441, 0, 0.6718], ["Al", "4e", 0.5, 0.2442, 0.08]], "relaxed_in": "r²SCAN", "starting_structure": "a calculated one from the Materials Project"}, "values": {"band_gap_eV": 0.0}, "ground_state": {"method": "r²SCAN", "program": "dft", "energy_above_hull_meV_per_atom": 110, "band_gap_eV": 0.0, "magnetic_order": "antiferromagnetic"}, "notes_on_the_results": {"notes": ["The moments change markedly in HSE06: one on Cr is 2.72 μB, against 1.49 μB in r²SCAN.", "In a metal a hybrid usually overstates the moments of d electrons, so the larger moment needn't be the right one.", "The remaining notes are on the crystal's structure and ground state.", "In its magnetic order, a distortion strains the crystal by up to 0.4% and shifts atoms by up to 0.03 Å, which is averaged out in the structure that is given."]}, "run_times": {"this_property": ["HSE06 single point with band energies (24 atoms, 54 k-points, bands at 16 k-points, spin-polarised): 2.4 min on 32 vCPUs (AMD EPYC).", "HSE06 single point (24 atoms, 54 k-points, spin-polarised): 79 s on 32 vCPUs (AMD EPYC).", "Together these used 2.0 vCPU-hours."]}}